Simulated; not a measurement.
{"series": "A free film of a compound in the phase polar orthorhombic (Pca2₁) with (100) faces, 4 layers of cations thick, at its crystal's own lattice, with 2 × (H2O taken up) on each face of the cell", "what_changes": "the compound", "about": "These values are gathered from the members' own records, and the series may have further members that aren't given here. A pair of members is compared in the methods that have both. The methods disagree on it if two put it in opposite orders, each by more than any stated margin, and it's otherwise too close to tell if one is within that margin. Signs are counted likewise. A percentage is null where the mean size is within the margin. Agreement between methods doesn't show that they're right.", "quantities": [{"quantity": "the mean surface energy of its two faces, against free H2O at 0 K, in J/m²", "methods_and_checks": ["Single points, in VASP unless another code is named, on r²SCAN+rVV10 structures that the learned potential PET-MAD searched, at 0 K with static nuclei. One-shot HSE06 is HSE06's energy and levels on r²SCAN+rVV10's orbitals, without self-consistency. r²SCAN+rVV10's adsorption energies of water, with no vibrations, against 10 heats measured on oxides' powders: 39% off on average (our mark is 25%), and 10 are too large in size; the changes between them are 59% off (mark 50%), and 26 of 33 go the right way. This missed our marks. r²SCAN+rVV10's adsorption energies of water and ammonia, with no vibrations, against 6 from thermal desorption off single faces of TiO2 and MgO: 24% off on average (our mark is 25%), and 5 are too large in size; the changes between them are 40% off (mark 50%), and 6 of 6 go the right way. This met our marks. r²SCAN+rVV10's surface energies with water, against 7 measured on powders: 62% off on average (our mark is 25%), and 0 are too large in size; the changes between them are 92% off (mark 50%), and 13 of 17 go the right way. This missed our marks. A search with twice the effort, from another seed, found a lower form, by over 0.02 J/m², in 3 of 34 films with an ending or moved ions that keep their phase. The largest gain was 0.09 J/m², or 8% of their mean surface energy. The records give the forms so found, but a film with no such start may have missed as much."], "members": [{"member": "HfO2", "r²SCAN+rVV10": -0.053, "r²SCAN": -0.102, "PBEsol": -0.176, "LDA": -0.481, "one-shot HSE06": 0.024, "HSE06": 0.019}, {"member": "ZrO2", "note": "The bare film that its change counts from is only metastable, 0.44 J/m² over one that has left the phase, in r²SCAN+rVV10.", "r²SCAN+rVV10": -0.092, "r²SCAN": -0.133, "PBEsol": -0.191, "LDA": -0.473, "one-shot HSE06": -0.008, "HSE06": -0.013}, {"member": "Hf0.5Zr0.5O2", "note": "The bare film that its change counts from is only metastable, 0.03 J/m² over one that has left the phase, in r²SCAN+rVV10.", "r²SCAN+rVV10": -0.072, "r²SCAN": -0.117, "PBEsol": -0.184, "LDA": -0.477, "one-shot HSE06": 0.008, "HSE06": 0.002}], "agreement": {"margin": 0.02, "all methods": {"on_each_member's_sign": {"agree": 0, "disagree": 1, "too_close_to_tell": 2}, "on_each_pair's_order": {"agree": 0, "disagree": 0, "too_close_to_tell": 3}}, "r²SCAN against r²SCAN+rVV10": {"on_each_member's_sign": {"agree": 3, "disagree": 0}, "on_each_pair's_order": {"agree": 1, "disagree": 0, "too_close_to_tell": 2}, "mean_difference": -0.045, "mean_absolute_difference_as_percent_of_the_mean_size": 62.2, "mean_absolute_difference_in_changes_between_members_as_percent_of_their_mean_size": 20.5}, "PBEsol against r²SCAN+rVV10": {"on_each_member's_sign": {"agree": 3, "disagree": 0}, "on_each_pair's_order": {"agree": 0, "disagree": 0, "too_close_to_tell": 3}, "mean_difference": -0.111, "mean_absolute_difference_as_percent_of_the_mean_size": 153.9, "mean_absolute_difference_in_changes_between_members_as_percent_of_their_mean_size": 61.5}, "LDA against r²SCAN+rVV10": {"on_each_member's_sign": {"agree": 3, "disagree": 0}, "on_each_pair's_order": {"agree": 0, "disagree": 0, "too_close_to_tell": 3}, "mean_difference": -0.405, "mean_absolute_difference_as_percent_of_the_mean_size": 559.4, "mean_absolute_difference_in_changes_between_members_as_percent_of_their_mean_size": 120.5}, "one-shot HSE06 against r²SCAN+rVV10": {"on_each_member's_sign": {"agree": 0, "disagree": 1, "too_close_to_tell": 2}, "on_each_pair's_order": {"agree": 1, "disagree": 0, "too_close_to_tell": 2}, "mean_difference": 0.0803, "mean_absolute_difference_as_percent_of_the_mean_size": 111.1, "mean_absolute_difference_in_changes_between_members_as_percent_of_their_mean_size": 17.9}, "HSE06 against r²SCAN+rVV10": {"on_each_member's_sign": {"agree": 0, "disagree": 0, "too_close_to_tell": 3}, "on_each_pair's_order": {"agree": 1, "disagree": 0, "too_close_to_tell": 2}, "mean_difference": 0.075, "mean_absolute_difference_as_percent_of_the_mean_size": 103.7, "mean_absolute_difference_in_changes_between_members_as_percent_of_their_mean_size": 17.9}}}, {"quantity": "the film's energy over the compound's usual crystal, against free H2O at 0 K, in meV per cation", "methods_and_checks": ["Single points, in VASP unless another code is named, on r²SCAN+rVV10 structures that the learned potential PET-MAD searched, at 0 K with static nuclei. One-shot HSE06 is HSE06's energy and levels on r²SCAN+rVV10's orbitals, without self-consistency. r²SCAN+rVV10's adsorption energies of water, with no vibrations, against 10 heats measured on oxides' powders: 39% off on average (our mark is 25%), and 10 are too large in size; the changes between them are 59% off (mark 50%), and 26 of 33 go the right way. This missed our marks. r²SCAN+rVV10's adsorption energies of water and ammonia, with no vibrations, against 6 from thermal desorption off single faces of TiO2 and MgO: 24% off on average (our mark is 25%), and 5 are too large in size; the changes between them are 40% off (mark 50%), and 6 of 6 go the right way. This met our marks. r²SCAN+rVV10's surface energies with water, against 7 measured on powders: 62% off on average (our mark is 25%), and 0 are too large in size; the changes between them are 92% off (mark 50%), and 13 of 17 go the right way. This missed our marks. A search with twice the effort, from another seed, found a lower form, by over 0.02 J/m², in 3 of 34 films with an ending or moved ions that keep their phase. The largest gain was 0.09 J/m², or 8% of their mean surface energy. The records give the forms so found, but a film with no such start may have missed as much."], "members": [{"member": "HfO2", "r²SCAN+rVV10": 23.7, "r²SCAN": 21.6, "PBEsol": -9.4, "LDA": -141.1, "one-shot HSE06": 81.4, "HSE06": 79.8}, {"member": "ZrO2", "note": "The bare film that its change counts from is only metastable, 0.44 J/m² over one that has left the phase, in r²SCAN+rVV10.", "r²SCAN+rVV10": -2.0, "r²SCAN": -3.6, "PBEsol": -24.4, "LDA": -150.0, "one-shot HSE06": 59.3, "HSE06": 57.6}, {"member": "Hf0.5Zr0.5O2", "note": "The bare film that its change counts from is only metastable, 0.03 J/m² over one that has left the phase, in r²SCAN+rVV10.", "r²SCAN+rVV10": 9.9, "r²SCAN": 8.0, "PBEsol": -17.9, "LDA": -146.6, "one-shot HSE06": 69.2, "HSE06": 67.5}], "agreement": {"margin": 3.0, "all methods": {"on_each_member's_sign": {"agree": 0, "disagree": 3}, "on_each_pair's_order": {"agree": 3, "disagree": 0}}, "r²SCAN against r²SCAN+rVV10": {"on_each_member's_sign": {"agree": 2, "disagree": 0, "too_close_to_tell": 1}, "on_each_pair's_order": {"agree": 3, "disagree": 0}, "mean_difference": -1.87, "mean_absolute_difference_as_percent_of_the_mean_size": 15.7, "mean_absolute_difference_in_changes_between_members_as_percent_of_their_mean_size": 1.9}, "PBEsol against r²SCAN+rVV10": {"on_each_member's_sign": {"agree": 0, "disagree": 2, "too_close_to_tell": 1}, "on_each_pair's_order": {"agree": 3, "disagree": 0}, "mean_difference": -27.8, "mean_absolute_difference_as_percent_of_the_mean_size": 234.0, "mean_absolute_difference_in_changes_between_members_as_percent_of_their_mean_size": 41.6}, "LDA against r²SCAN+rVV10": {"on_each_member's_sign": {"agree": 0, "disagree": 2, "too_close_to_tell": 1}, "on_each_pair's_order": {"agree": 3, "disagree": 0}, "mean_difference": -156.0, "mean_absolute_difference_as_percent_of_the_mean_size": 1318.3, "mean_absolute_difference_in_changes_between_members_as_percent_of_their_mean_size": 65.4}, "one-shot HSE06 against r²SCAN+rVV10": {"on_each_member's_sign": {"agree": 2, "disagree": 0, "too_close_to_tell": 1}, "on_each_pair's_order": {"agree": 3, "disagree": 0}, "mean_difference": 59.4, "mean_absolute_difference_as_percent_of_the_mean_size": 500.8, "mean_absolute_difference_in_changes_between_members_as_percent_of_their_mean_size": 14.0}, "HSE06 against r²SCAN+rVV10": {"on_each_member's_sign": {"agree": 2, "disagree": 0, "too_close_to_tell": 1}, "on_each_pair's_order": {"agree": 3, "disagree": 0}, "mean_difference": 57.8, "mean_absolute_difference_as_percent_of_the_mean_size": 486.8, "mean_absolute_difference_in_changes_between_members_as_percent_of_their_mean_size": 13.6}}}, {"quantity": "the film's gap, in eV", "methods_and_checks": ["Single points, in VASP unless another code is named, on r²SCAN+rVV10 structures that the learned potential PET-MAD searched, at 0 K with static nuclei. One-shot HSE06 is HSE06's energy and levels on r²SCAN+rVV10's orbitals, without self-consistency. The crystals' ionisation energies in HSE06, one-shot or self-consistent, against 9 from photoemission on oxides and GaN: 7% off on average (our mark is 10%), and 3 are too large in size; the changes between them are 71% off (mark 50%), and 24 of 27 go the right way. This missed our marks. A search with twice the effort, from another seed, found a lower form, by over 0.02 J/m², in 3 of 34 films with an ending or moved ions that keep their phase. The largest gain was 0.09 J/m², or 8% of their mean surface energy. The records give the forms so found, but a film with no such start may have missed as much. With hydrogen on the faces, the levels depend on which of several nearly tied arrangements is lowest. In 33 of our first 94 watered films with several forms, those within 0.1 eV of each other differed by over 0.5 eV in the vacuum's step, and by up to 1.9 eV, or 30% of an ionisation energy. One-shot gaps are wider than self-consistent ones by 10% in TiO2, 32% in CeO2, and within 5% of them in our other compounds that had both."], "members": [{"member": "HfO2", "r²SCAN+rVV10": 5.14, "one-shot HSE06": 6.36, "HSE06": 6.28}, {"member": "ZrO2", "note": "The bare film that its change counts from is only metastable, 0.44 J/m² over one that has left the phase, in r²SCAN+rVV10.", "r²SCAN+rVV10": 4.64, "one-shot HSE06": 5.87, "HSE06": 5.78}, {"member": "Hf0.5Zr0.5O2", "note": "The bare film that its change counts from is only metastable, 0.03 J/m² over one that has left the phase, in r²SCAN+rVV10.", "r²SCAN+rVV10": 4.65, "one-shot HSE06": 5.89, "HSE06": 5.79}], "agreement": {"margin": 0.05, "all methods": {"on_each_member's_sign": {"agree": 3, "disagree": 0}, "on_each_pair's_order": {"agree": 2, "disagree": 0, "too_close_to_tell": 1}}, "one-shot HSE06 against r²SCAN+rVV10": {"on_each_member's_sign": {"agree": 3, "disagree": 0}, "on_each_pair's_order": {"agree": 2, "disagree": 0, "too_close_to_tell": 1}, "mean_difference": 1.23, "mean_absolute_difference_as_percent_of_the_mean_size": 25.6, "mean_absolute_difference_in_changes_between_members_as_percent_of_their_mean_size": 4.0}, "HSE06 against r²SCAN+rVV10": {"on_each_member's_sign": {"agree": 3, "disagree": 0}, "on_each_pair's_order": {"agree": 2, "disagree": 0, "too_close_to_tell": 1}, "mean_difference": 1.14, "mean_absolute_difference_as_percent_of_the_mean_size": 23.7, "mean_absolute_difference_in_changes_between_members_as_percent_of_their_mean_size": 0.0}}}, {"quantity": "the crystal's ionisation energy through the film's faces, as their mean, in eV", "methods_and_checks": ["Single points, in VASP unless another code is named, on r²SCAN+rVV10 structures that the learned potential PET-MAD searched, at 0 K with static nuclei. One-shot HSE06 is HSE06's energy and levels on r²SCAN+rVV10's orbitals, without self-consistency. The crystals' ionisation energies in HSE06, one-shot or self-consistent, against 9 from photoemission on oxides and GaN: 7% off on average (our mark is 10%), and 3 are too large in size; the changes between them are 71% off (mark 50%), and 24 of 27 go the right way. This missed our marks. A search with twice the effort, from another seed, found a lower form, by over 0.02 J/m², in 3 of 34 films with an ending or moved ions that keep their phase. The largest gain was 0.09 J/m², or 8% of their mean surface energy. The records give the forms so found, but a film with no such start may have missed as much. With hydrogen on the faces, the levels depend on which of several nearly tied arrangements is lowest. In 33 of our first 94 watered films with several forms, those within 0.1 eV of each other differed by over 0.5 eV in the vacuum's step, and by up to 1.9 eV, or 30% of an ionisation energy. One-shot gaps are wider than self-consistent ones by 10% in TiO2, 32% in CeO2, and within 5% of them in our other compounds that had both."], "members": [{"member": "HfO2", "r²SCAN+rVV10": 6.24, "one-shot HSE06": 6.99, "HSE06": 6.97}, {"member": "ZrO2", "note": "The bare film that its change counts from is only metastable, 0.44 J/m² over one that has left the phase, in r²SCAN+rVV10.", "r²SCAN+rVV10": 6.28, "one-shot HSE06": 7.03, "HSE06": 7.02}, {"member": "Hf0.5Zr0.5O2", "note": "The bare film that its change counts from is only metastable, 0.03 J/m² over one that has left the phase, in r²SCAN+rVV10.", "r²SCAN+rVV10": 6.24, "one-shot HSE06": 7.0, "HSE06": 6.98}], "agreement": {"margin": 0.05, "all methods": {"on_each_member's_sign": {"agree": 3, "disagree": 0}, "on_each_pair's_order": {"agree": 0, "disagree": 0, "too_close_to_tell": 3}}, "one-shot HSE06 against r²SCAN+rVV10": {"on_each_member's_sign": {"agree": 3, "disagree": 0}, "on_each_pair's_order": {"agree": 0, "disagree": 0, "too_close_to_tell": 3}, "mean_difference": 0.753, "mean_absolute_difference_as_percent_of_the_mean_size": 12.0, "mean_absolute_difference_in_changes_between_members_as_percent_of_their_mean_size": null}, "HSE06 against r²SCAN+rVV10": {"on_each_member's_sign": {"agree": 3, "disagree": 0}, "on_each_pair's_order": {"agree": 0, "disagree": 0, "too_close_to_tell": 3}, "mean_difference": 0.737, "mean_absolute_difference_as_percent_of_the_mean_size": 11.8, "mean_absolute_difference_in_changes_between_members_as_percent_of_their_mean_size": null}}}, {"quantity": "the energy of the change from the bare film, against free H2O at 0 K, in eV for each (H2O taken up)", "methods_and_checks": ["Single points, in VASP unless another code is named, on r²SCAN+rVV10 structures that the learned potential PET-MAD searched, at 0 K with static nuclei. One-shot HSE06 is HSE06's energy and levels on r²SCAN+rVV10's orbitals, without self-consistency. r²SCAN+rVV10's adsorption energies of water, with no vibrations, against 10 heats measured on oxides' powders: 39% off on average (our mark is 25%), and 10 are too large in size; the changes between them are 59% off (mark 50%), and 26 of 33 go the right way. This missed our marks. r²SCAN+rVV10's adsorption energies of water and ammonia, with no vibrations, against 6 from thermal desorption off single faces of TiO2 and MgO: 24% off on average (our mark is 25%), and 5 are too large in size; the changes between them are 40% off (mark 50%), and 6 of 6 go the right way. This met our marks. r²SCAN+rVV10's surface energies with water, against 7 measured on powders: 62% off on average (our mark is 25%), and 0 are too large in size; the changes between them are 92% off (mark 50%), and 13 of 17 go the right way. This missed our marks. A search with twice the effort, from another seed, found a lower form, by over 0.02 J/m², in 3 of 34 films with an ending or moved ions that keep their phase. The largest gain was 0.09 J/m², or 8% of their mean surface energy. The records give the forms so found, but a film with no such start may have missed as much."], "members": [{"member": "HfO2", "r²SCAN+rVV10": -1.572, "r²SCAN": -1.387, "PBEsol": -1.397, "LDA": -1.862, "one-shot HSE06": -1.153, "HSE06": -1.152}, {"member": "ZrO2", "note": "The bare film that its change counts from is only metastable, 0.44 J/m² over one that has left the phase, in r²SCAN+rVV10.", "r²SCAN+rVV10": -1.79, "r²SCAN": -1.623, "PBEsol": -1.581, "LDA": -2.015, "one-shot HSE06": -1.416, "HSE06": -1.418}, {"member": "Hf0.5Zr0.5O2", "note": "The bare film that its change counts from is only metastable, 0.03 J/m² over one that has left the phase, in r²SCAN+rVV10.", "r²SCAN+rVV10": -1.512, "r²SCAN": -1.334, "PBEsol": -1.346, "LDA": -1.804, "one-shot HSE06": -1.116, "HSE06": -1.119}], "agreement": {"margin": 0.03, "all methods": {"on_each_member's_sign": {"agree": 3, "disagree": 0}, "on_each_pair's_order": {"agree": 3, "disagree": 0}}, "r²SCAN against r²SCAN+rVV10": {"on_each_member's_sign": {"agree": 3, "disagree": 0}, "on_each_pair's_order": {"agree": 3, "disagree": 0}, "mean_difference": 0.177, "mean_absolute_difference_as_percent_of_the_mean_size": 10.9, "mean_absolute_difference_in_changes_between_members_as_percent_of_their_mean_size": 6.5}, "PBEsol against r²SCAN+rVV10": {"on_each_member's_sign": {"agree": 3, "disagree": 0}, "on_each_pair's_order": {"agree": 3, "disagree": 0}, "mean_difference": 0.183, "mean_absolute_difference_as_percent_of_the_mean_size": 11.3, "mean_absolute_difference_in_changes_between_members_as_percent_of_their_mean_size": 15.5}, "LDA against r²SCAN+rVV10": {"on_each_member's_sign": {"agree": 3, "disagree": 0}, "on_each_pair's_order": {"agree": 3, "disagree": 0}, "mean_difference": -0.269, "mean_absolute_difference_as_percent_of_the_mean_size": 16.6, "mean_absolute_difference_in_changes_between_members_as_percent_of_their_mean_size": 24.1}, "one-shot HSE06 against r²SCAN+rVV10": {"on_each_member's_sign": {"agree": 3, "disagree": 0}, "on_each_pair's_order": {"agree": 3, "disagree": 0}, "mean_difference": 0.396, "mean_absolute_difference_as_percent_of_the_mean_size": 24.4, "mean_absolute_difference_in_changes_between_members_as_percent_of_their_mean_size": 16.2}, "HSE06 against r²SCAN+rVV10": {"on_each_member's_sign": {"agree": 3, "disagree": 0}, "on_each_pair's_order": {"agree": 3, "disagree": 0}, "mean_difference": 0.395, "mean_absolute_difference_as_percent_of_the_mean_size": 24.3, "mean_absolute_difference_in_changes_between_members_as_percent_of_their_mean_size": 17.3}}}, {"quantity": "the mean surface stress, in N/m", "methods_and_checks": ["Single points, in VASP unless another code is named, on r²SCAN+rVV10 structures that the learned potential PET-MAD searched, at 0 K with static nuclei. One-shot HSE06 is HSE06's energy and levels on r²SCAN+rVV10's orbitals, without self-consistency. It hasn't been checked against measurements. A search with twice the effort, from another seed, found a lower form, by over 0.02 J/m², in 3 of 34 films with an ending or moved ions that keep their phase. The largest gain was 0.09 J/m², or 8% of their mean surface energy. The records give the forms so found, but a film with no such start may have missed as much."], "members": [{"member": "HfO2", "r²SCAN+rVV10": -0.39}, {"member": "ZrO2", "note": "The bare film that its change counts from is only metastable, 0.44 J/m² over one that has left the phase, in r²SCAN+rVV10.", "r²SCAN+rVV10": -0.27}, {"member": "Hf0.5Zr0.5O2", "note": "The bare film that its change counts from is only metastable, 0.03 J/m² over one that has left the phase, in r²SCAN+rVV10.", "r²SCAN+rVV10": -0.33}]}, {"quantity": "the polar shift in the film's middle, as a percentage of the crystal's", "methods_and_checks": ["Single points, in VASP unless another code is named, on r²SCAN+rVV10 structures that the learned potential PET-MAD searched, at 0 K with static nuclei. One-shot HSE06 is HSE06's energy and levels on r²SCAN+rVV10's orbitals, without self-consistency. It hasn't been checked against measurements. A search with twice the effort, from another seed, found a lower form, by over 0.02 J/m², in 3 of 34 films with an ending or moved ions that keep their phase. The largest gain was 0.09 J/m², or 8% of their mean surface energy. The records give the forms so found, but a film with no such start may have missed as much. With hydrogen on the faces, the levels depend on which of several nearly tied arrangements is lowest. In 33 of our first 94 watered films with several forms, those within 0.1 eV of each other differed by over 0.5 eV in the vacuum's step, and by up to 1.9 eV, or 30% of an ionisation energy."], "members": [{"member": "HfO2", "r²SCAN+rVV10": 96.0}, {"member": "ZrO2", "note": "The bare film that its change counts from is only metastable, 0.44 J/m² over one that has left the phase, in r²SCAN+rVV10.", "r²SCAN+rVV10": 95.0}, {"member": "Hf0.5Zr0.5O2", "note": "The bare film that its change counts from is only metastable, 0.03 J/m² over one that has left the phase, in r²SCAN+rVV10.", "r²SCAN+rVV10": 96.0}]}]}